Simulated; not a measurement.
{"formula": "Fe2Pt5Ge", "space_group": "Pbam", "property": "orbital make-up of the electronic states", "method": {"name": "r²SCAN, with Löwdin's projections of the states", "program": "our DFT code", "known_error": "In our tests on 61 crystals, our DFT code and VASP agreed within 0.05 eV on a centre and 1 point on a share nine times in ten, but another choice of orbitals often changes a share by 10 to 60% of itself, and typically moves a centre by 0.1 eV, or by 0.3 for an early metal's d and 0.7 for a metal's p."}, "notes": ["Our DFT code projects the states on free atoms' orbitals, made orthogonal by Löwdin's method, and our own script averages over energy, so counts and shares are approximate.", "A shell's centre is the mean energy of the middle 80% of its filled states, over all its element's atoms, and its marks are the means around their 10% and 90% points. Its count includes its share of the bonds, so a formally empty shell has one too.", "Energies are from the Fermi level, and states are counted down to −12 eV, or −17 for Ge 4s and Ge 4p. A shell may have gaps between its marks, so its centre is a mean and needn't be a level. Weight in a distant band can pull a mark far out, and the centre too.", "Densities of states are of both spins, and are converged to about 5%, except beside narrow peaks and in dips. Those at the Fermi level are averaged over about 0.1 eV, so beside a steep edge they take in its tail.", "The rest of the states lies in shells that aren't named, such as most elements' outer s, or in no orbital, as between the atoms. Most metals' empty p shells aren't projected on, so their neighbours' counts and shares take in part of that weight.", "These states are calculated without spin–orbit coupling, which would split Pt 5d.", "The remaining notes are on the crystal's structure and ground state.", "r²SCAN puts the magnetic metals Cr, Fe and Co too low in energy beside many of their compounds, so one that has been made can seem unstable, most of all where that element is among its competing phases.", "A non-collinear magnetic order, of which none was calculated, may be lower.", "r²SCAN can give a metal moments that are too large, or that the real one lacks, and can choose the wrong order."], "caution": "The crystal's structure or ground state is in some doubt; see the notes after the results.", "values": {"filled_shells": {"Fe 3d": {"electrons_per_atom": 6.4, "centre_eV": -3.82, "lower_mark_eV": -6.0, "upper_mark_eV": -1.0}, "Pt 5d": {"electrons_per_atom": 9.0, "centre_eV": -4.01, "lower_mark_eV": -6.5, "upper_mark_eV": -1.6}, "Ge 4s": {"electrons_per_atom": 1.4, "centre_eV": -10.37, "lower_mark_eV": -11.9, "upper_mark_eV": -3.4}, "Ge 4p": {"electrons_per_atom": 2.9, "centre_eV": -5.49, "lower_mark_eV": -8.1, "upper_mark_eV": -1.6}}, "states_at_the_fermi_level_per_eV_per_atom": 0.57, "mean_states_per_eV_per_atom_in_ranges_from_the_fermi_level": {"−1.5 to 0 eV": 0.51, "−0.3 to 0 eV": 0.57, "0 to 0.3 eV": 0.66, "0 to 1.5 eV": 0.84}, "shares_at_the_fermi_level_percent": {"Fe 3d": 45, "Pt 5d": 35, "Ge 4p": 4, "Ge 4s": 2, "the rest": 14}, "states_at_the_fermi_level_per_eV_per_atom_of_its_element": {"Fe 3d": 1.03, "Pt 5d": 0.32, "Ge 4s": 0.077, "Ge 4p": 0.17}}, "structure": {"cell": {"a": 5.508, "b": 10.693, "c": 3.965}, "sites": [["Fe", "4g", 0.1912, 0.1408, 0], ["Pt", "2b", 0, 0, 0.5], ["Pt", "4g", 0.2078, 0.3929, 0], ["Pt", "4h", 0.0505, 0.7398, 0.5], ["Ge", "2d", 0, 0.5, 0.5]], "relaxed_in": "r²SCAN", "starting_structure": "a calculated one from the Alexandria database"}, "ground_state": {"method": "r²SCAN", "program": "our DFT code", "energy_above_hull_meV_per_atom": 58, "magnetic_order": "antiferromagnetic"}, "notes_on_the_results": {"notes": ["Within 1.5 eV of the Fermi level the density of states, per eV and atom and averaged over about 0.1 eV, is highest (1.12) at +0.95 eV. It stays above half of that from −0.03 to +1.48 eV. Within 1.5 eV of the Fermi level it is lowest (0.25) at −0.50 eV.", "The remaining notes are on the crystal's structure and ground state.", "In its magnetic order, a distortion strains the crystal by up to 0.9% and shifts atoms by up to 0.01 Å, which is averaged out in the structure that is given."]}, "run_times": {"this_property": ["Our DFT code, r²SCAN single point with density of states (32 atoms, 6×6×6 k-mesh, 11×11×11 k-mesh for the density of states, spin-polarised): 13 min on 16 vCPUs (Intel Xeon)."]}}